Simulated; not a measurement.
{"title": "HF breaking the Si–O back bond of (*O)₃Si(OH), with H₂O as the proton's relay, on amorphous SiO₂ with 1.4 free OH per nm², at site 2", "sort": "cleavage of a back bond", "process": "chemical etching, by neutral molecules or atoms in a vacuum, with no ions, light or solvent", "equation": "(*O)₃Si(OH) + HF(g) + H₂O(g) → (*O)₂SiF(OH) + *OH + H₂O(g)", "notation": "A star marks an atom that is bound to the rest of the solid, a dot a dangling bond, and (g) one molecule or atom in the gas.", "surface": "amorphous SiO₂ with 1.4 free OH per nm². The values are those of this slab's site 2 alone, and a glass's other sites can differ widely, even with the same formula.", "molecules": ["HF, hydrogen fluoride", "H₂O, water"], "series": [{"series": "A molecule breaks one of a surface atom's bonds (the proton's relay: H₂O; the surface: amorphous SiO₂ with 1.4 free OH per nm²; the site: 2; the bond: to *O (a back bond); the atom's end groups: (OH); the atom's bonds to the solid: 3)", "what_changes": "the etchant", "here": "HF"}, {"series": "A molecule breaks one of a surface atom's bonds (the etchant: HF; the surface: amorphous SiO₂ with 1.4 free OH per nm²; the site: 2; the bond: to *O (a back bond); the atom's end groups: (OH); the atom's bonds to the solid: 3)", "what_changes": "the proton's relay", "here": "H₂O"}, {"series": "A molecule breaks one of a surface atom's bonds (the etchant: HF; the proton's relay: H₂O; the surface: amorphous SiO₂ with 1.4 free OH per nm²; the site: 2; the bond: to *O (a back bond); the atom's bonds to the solid: 3)", "what_changes": "the atom's end groups", "here": "(OH)"}, {"series": "A molecule breaks one of a surface atom's bonds (the etchant: HF; the proton's relay: H₂O; the atom's end groups: (OH); the atom's bonds to the solid: 3; the kind of bond: one to the solid)", "what_changes": "the surface and its site, and where an atom has unlike bonds the one that breaks", "here": "amorphous SiO₂ with 1.4 free OH per nm²; site 2; (*O)₃Si(OH); bond to *O (a back bond)"}], "method": {"slab": "The slab was cut from a glass that the learned potential PET-MAD-S 1.6 quenched from the melt, and that r²SCAN+rVV10 relaxed to zero stress. Its lower part is held, and the cut bonds there are capped with H or OH. That potential chose which silanols to condense, and annealed the top, and r²SCAN+rVV10 then chose among several forms. For this record DFT relaxed all but the 34 held atoms of the slab's 95 (Si₂₉H₈O₅₈), in a periodic cell of 12.05 by 12.04 Å at 91° (1.45 nm²) that is 27.5 Å high. The cell's sides and the held atoms' places were set beforehand, with our DFT code, another plane-wave PAW code.", "dft": "Plane-wave PAW DFT in VASP 6.6.1, with a cutoff of 500 eV, the Γ point alone, Gaussian smearing of 0.01 eV and a dipole correction. Each gas is one molecule in a box, at the same cutoff. The PAW datasets are VASP's F_GW_new, H_GW, O_GW_new and Si, whose projectors are applied in real space on slabs. Structures were converged on r²SCAN+rVV10's own forces, to 0.03 eV/Å unless a doubt says otherwise, by our optimiser, in which a learned potential only chooses the next point. Each energy is then a single point from a fresh start, with its total moment held at a whole number. Where a closed shell on a slab had orbitals that polarise easily, or a narrow gap, a start with opposed moments was tried too, and a triplet if that won, if the gap was narrow or, in r²SCAN+rVV10, if one atom had filled and empty levels close together. A molecule with a small gap was tried at other total moments. Other methods began from r²SCAN+rVV10's moments, and on a slab kept an open shell's total. The lowest state is given, and that search can miss a lower one. The values in HSE06-D3(BJ), rev-vdW-DF2 and RPBE are such single points on r²SCAN+rVV10's structures, and not those methods' own minima or saddles. RPBE has no dispersion term, so can put a state that dispersion binds, as it does a large adsorbed molecule, far too high. Short launches in RPBE start each run, seed its spins, and print the charges of r²SCAN+rVV10's orbitals, which they then hold still. Their energies and forces, of which VASP can warn, aren't used. HSE06's exact exchange is on VASP's coarser grid (PRECFOCK = Fast), which by an estimate puts about 1% of such cases off by 0.02 to 0.05 eV, or over 10% of a small value.", "search": "Paths were searched with the potential PET-MAD (PET-MAD-S 1.6, learned from r²SCAN without spin), with D3(BJ) added. From 3 choices of reacting atoms it relaxed 401 poses with the bonds half made, tried to climb from 49 of them to saddles, and drove the bonds from 30 other starts, and found 53 paths, repeats included. 6 of the lowest paths were then tried in DFT. The record gives one that runs downhill from the gas if there is one, and otherwise the lowest, preferring those without side reactions. Each saddle has a negative curvature in DFT, and was followed down on both sides. A lower path, or another reaction altogether, may exist. Any barrier between the gas and the path's start wasn't searched for in DFT. Beside those counts, a second search from 40 new starts, with another learned potential, offered DFT two further paths. The lowest product was also sought by a second search, from new starts. Adsorbed forms were then sought again, by 236 relaxations on PET-MAD, this time also keeping those in which a proton passes to a base. DFT relaxed none of the new forms. DFT also relaxed an adsorbed form that an earlier search had met on this surface, for this step or another. That gave the adsorbed complex.", "clusters": "A value “on a cluster” is the slab's in HSE06-D3(BJ), plus the named method's less HSE06-D3(BJ)'s on H15FO11Si5, which is cut from each structure around the reacting atoms, with H on its 11 cut bonds. A gas is its own cluster. Those runs are PySCF's, all-electron and scalar-relativistic (X2C), with density fitting and no counterpoise correction. The functionals are in x2c-TZVPPall with added diffuse functions, and the VV10 and rVV10 terms are evaluated on densities that were converged without them. Whatever the cluster leaves out, such as most of a molecule's binding by dispersion, stays the hybrid's. As a test of the cut, the change from r²SCAN+rVV10 to HSE06-D3(BJ) in the reaction energy differs by 0.00 eV between cluster and slab, or 0% of that value. In six steps of deposition, ωB97M-V's values on a cluster lay a mean 0.07 eV (6%) from its values on the whole slab in our DFT code, mostly binding more, and 0.19 eV (25%) for one adsorption.", "zero_point_terms": "They are harmonic, from the vibrations of 12 atoms at and around the reacting bonds, with all the others held. DFT's are from central differences of 0.03 Å, which soften the turning of an X–H, so that a free H₂'s or HF's reads up to about 200i cm⁻¹. "}, "known_errors": ["Where 17 saddles from the same search were set against experiments, mostly for small molecules on silicon and metals, r²SCAN+rVV10's energy from the gas was off by 0.38 eV on average (70% of their mean size), and too low in 16. Against seven measured activation energies of eliminations from silanes, halodisilanes and germanes in the gas, r²SCAN+rVV10 with zero-point terms was off by 0.18 eV on average (8%), and missed our mark on the changes between like reactions (0.28 eV off, or about 100% of their mean size). On those molecules ωB97M-V (7%) and CCSD(T) (5%) met our marks. The highest step of one atom's removal didn't predict the measured activation energies of eight whole etches of Si and SiO₂, and missed our mark. Three of those, all by halogens or their atoms, had a stage for which no path to a stable product was found, and the other five were off by 0.8 eV on average (about 80%). These checks, and any counts of repeated searches, are from calculations in our DFT code, another code. The quickest 26 of 28 steps that were searched afresh in both codes had the same sort of outcome, though in one a search found only a part of the path. Their r²SCAN+rVV10 barriers and other energies differed by a mean 0.018 eV (under 2%), and by at most 0.05 eV but for two reaction energies (0.13 and 0.28 eV), whose searches probably found different products. The other 2 weren't compared.", "In a random 44 steps with a whole barrier, a harder search from another seed moved that by a mean 0.04 eV (3%), and lowered no highest saddle by over 0.05 eV, but in two it found only a barrier 0.3 or 0.5 eV (5 or 48%) higher. Of eight with a partial or stray path, it lowered one by 1.05 eV (75% of those barriers' mean). Of 11 with no barrier, it gave a saddle in one. ", "Energies are electronic ones, extrapolated to no smearing, with no zero-point, thermal or entropy terms and no spin–orbit coupling. They hold for this slab and coverage, and the slab's size wasn't varied for this case.", "A lower adsorbed form may still lie nearby. "], "doubts": ["This is one patch of 1.5 nm² of one glass, whose sites differ from each other and from other patches'. It has strained small rings, and hollows about 5 Å deep. Its two silanols are a vicinal pair, with no hydrogen bond. One top Si is strongly flattened, and may be unusually reactive.", "Some of these results are doubtful; see the notes after them."], "reacting_bonds": {"mechanism_searched": "The reacting Si atom gains F, and the O atom from which it parts gains H. The proton goes by way of H₂O, which takes it and gives up one of its own.", "site_and_mechanism": "by a relay", "bonds_to_form": ["Si72–F96", "O98–H97", "O93–H99"], "bonds_to_break": ["F96–H97", "O98–H99", "Si72–O93"]}, "outcome": "Three saddles were found on the path. The step's largest rise is from the path's end to the products apart.", "values": [{"quantity": "barrier, for a part of the step"}, {"quantity": "saddle's energy from the gas, for a part of the step"}, {"quantity": "reverse barrier, for a part of the step"}, {"quantity": "largest rise", "definition": "Each method's own largest rise from one state to a later one, between the reactants and the products, among the states that it calculated. In r²SCAN+rVV10 it's from the path's end to the products apart.", "eV": {"r²SCAN+rVV10": 0.7, "HSE06-D3(BJ)": 0.66, "rev-vdW-DF2": 0.64, "RPBE": 0.96, "ωB97M-V on a cluster": 0.6}, "agreement": "The slab's 3 methods with dispersion span 0.06 eV, or 9% of r²SCAN+rVV10's value.", "zero_point_term_to_add_eV": {"r²SCAN+rVV10": -0.12}}, {"quantity": "adsorption energy"}, {"quantity": "reaction energy", "definition": "The energy of the products apart less that of the reactants apart. It's negative where the step releases energy. The surface after was relaxed from this path's end, and may not be in its lowest form.", "eV": {"r²SCAN+rVV10": -2.25, "HSE06-D3(BJ)": -2.13, "rev-vdW-DF2": -1.91, "RPBE": -1.62, "ωB97M-V on a cluster": -2.16}, "agreement": "The slab's 3 methods with dispersion agree on the sign, and span 0.34 eV, or 15% of r²SCAN+rVV10's value. RPBE, without dispersion, has the same sign as r²SCAN+rVV10.", "zero_point_term_to_add_eV": {"r²SCAN+rVV10": 0.13}}, {"quantity": "reaction energy to the lowest product found", "definition": "The same equation's energy, to the lowest product of a separate search over sites and conformers, which a learned potential proposed and DFT relaxed. No path to that product was calculated. This case's series take this value. Its route or site: by a relay. In it Si72 is bonded to O91, F96, O60 and O70; O93 is bonded to H99 and Si74; F96 is bonded to Si72; H99 is bonded to O93.", "eV": {"r²SCAN+rVV10": -2.32, "HSE06-D3(BJ)": -2.21, "rev-vdW-DF2": -1.98, "RPBE": -1.67}, "agreement": "The slab's 3 methods with dispersion agree on the sign, and span 0.34 eV, or 15% of r²SCAN+rVV10's value. RPBE, without dispersion, has the same sign as r²SCAN+rVV10."}, {"quantity": "reaction energy before anything leaves", "definition": "The energy of the path's end less that of the reactants apart.", "eV": {"r²SCAN+rVV10": -2.94, "HSE06-D3(BJ)": -2.75, "rev-vdW-DF2": -2.54, "RPBE": -1.9, "ωB97M-V on a cluster": -2.76}, "agreement": "The slab's 3 methods with dispersion agree on the sign, and span 0.40 eV, or 14% of r²SCAN+rVV10's value. RPBE, without dispersion, has the same sign as r²SCAN+rVV10.", "zero_point_term_to_add_eV": {"r²SCAN+rVV10": 0.25}}, {"quantity": "desorption energy of what leaves", "definition": "The energy of the products apart less that of the path's end. It includes the surface's relaxation afterwards, and no barrier to it was searched for.", "eV": {"r²SCAN+rVV10": 0.7, "HSE06-D3(BJ)": 0.61, "rev-vdW-DF2": 0.64, "RPBE": 0.29, "ωB97M-V on a cluster": 0.6}, "agreement": "The slab's 3 methods with dispersion agree on the sign, and span 0.09 eV, or 13% of r²SCAN+rVV10's value. RPBE, without dispersion, has the same sign as r²SCAN+rVV10.", "zero_point_term_to_add_eV": {"r²SCAN+rVV10": -0.12}}], "notes": ["Where two minima follow each other on the path, the saddle between them wasn't located. They can differ in conformation or in bonding.", "No rate is given, since the barrier or the vibrations that were calculated don't support one."], "states": {"about": "All of these are r²SCAN+rVV10's, unless a key names another method. An atom's number is its place in the cell, and a bonded neighbour is any atom within about 1.3 times the sum of the covalent radii, which at a saddle can be a mere contact. Energies count from the surface before the step, with any arriving gas far away. An imaginary wavenumber is from DFT's curvature along a direction that the optimiser's model gave, so its size is roughly a lower limit. Stiff vibrations are the harmonic ones above 1300 cm⁻¹, of the atoms around the reacting bonds alone. A slab's gap and edges are those of the whole thin slab at its k-points, surface states and underside included, so they aren't the material's own. Where a molecule has no bound empty level, its LUMO is a state of its box. The dipole is the whole cell's, and is positive where its positive end is on top. Bader's charges are from VASP's smooth valence density, in basins that critic2 found, and in tests lay up to 0.23 e from those of our DFT code (about 6% of Si's, and 10% of H's). ", "in_order": [{"state": "the surface before the step", "is": "a minimum", "lengths_Å": {"Si72–O93": 1.66}, "stiff_vibrations_per_cm": [3859], "bonded_neighbours_Å": {"Si72": "O91 1.62, O60 1.64, O70 1.64, O93 1.66", "O93": "Si74 1.64, Si72 1.66"}, "bader_charges_e": {"Si72": 3.24, "O93": -1.61}, "gap_eV": {"r²SCAN+rVV10": 5.78, "HSE06-D3(BJ)": 6.89}, "band_edges_from_the_vacuum_eV": {"r²SCAN+rVV10": {"highest_filled": -8.0, "lowest_empty": -2.22}, "HSE06-D3(BJ)": {"highest_filled": -8.95, "lowest_empty": -2.05}}, "dipole_e_Å": -0.42, "angles_deg": {"Si72–O93–Si74": 143}}, {"state": "the first arriving gas", "is": "a molecule of HF", "lengths_Å": {"F96–H97": 0.92}, "stiff_vibrations_per_cm": [4055], "bonded_neighbours_Å": {"F96": "H97 0.92", "H97": "F96 0.92"}, "bader_charges_e": {"F96": -0.77, "H97": 0.77}, "homo_lumo_gap_eV": {"r²SCAN+rVV10": 9.72, "HSE06-D3(BJ)": 10.73}}, {"state": "the second arriving gas", "is": "a molecule of H₂O", "lengths_Å": {"O98–H99": 0.96}, "stiff_vibrations_per_cm": [1629, 3778, 3882], "bonded_neighbours_Å": {"O98": "H99 0.96, H100 0.96", "H99": "O98 0.96"}, "bader_charges_e": {"O98": -1.25, "H99": 0.62}, "homo_lumo_gap_eV": {"r²SCAN+rVV10": 7.19, "HSE06-D3(BJ)": 7.95}}, {"state": "the adsorbed complex", "is": "a minimum off the path, the lowest that was found with the gas whole, which may lie at another site", "lengths_Å": {"O98–H97": 1.48, "F96–H97": 0.99, "O98–H99": 0.98, "F96–H92": 1.81, "H99–O90": 1.84}, "stiff_vibrations_per_cm": [1627, 2681, 3536, 3571, 3671], "bonded_neighbours_Å": {"O90": "Si69 1.66, Si71 1.78", "H92": "O91 0.97", "F96": "H97 0.99", "H97": "F96 0.99", "O98": "H100 0.97, H99 0.98", "H99": "O98 0.98"}, "bader_charges_e": {"O90": -1.6, "H92": 0.71, "F96": -0.82, "H97": 0.76, "O98": -1.29, "H99": 0.67, "sum over the atoms from the gas": -0.02}, "gap_eV": {"r²SCAN+rVV10": 5.6, "HSE06-D3(BJ)": 6.74}, "dipole_e_Å": -0.71, "other_bonds_since_the_reactants": "O50–Si71 formed"}, {"state": "the path's start", "is": "a minimum", "energy_eV": -0.96, "lengths_Å": {"Si72–F96": 2.74, "O98–H97": 1.45, "O93–H99": 3.29, "F96–H97": 1.0, "O98–H99": 0.97, "Si72–O93": 1.68}}, {"state": "intermediate 1", "is": "a minimum", "energy_eV": -0.85, "lengths_Å": {"Si72–F96": 1.87, "O98–H97": 1.1, "O93–H99": 3.12, "F96–H97": 1.27, "O98–H99": 0.98, "Si72–O93": 1.76}}, {"state": "saddle 1", "is": "a saddle", "energy_eV": -0.8, "lengths_Å": {"Si72–F96": 1.76, "O98–H97": 1.02, "O93–H99": 3.37, "F96–H97": 1.54, "O98–H99": 0.97, "Si72–O93": 1.81}, "angles_deg": {"H97–F96–Si72": 128, "O93–Si72–F96": 84, "F96–H97–O98": 148, "H99–O98–H97": 105, "O98–H99–O93": 98, "Si72–O93–H99": 89}, "stiff_vibrations_per_cm": [1302, 1571, 1703, 2161, 2891, 3753, 3855], "bonded_neighbours_Å": {"Si72": "O91 1.66, O60 1.67, O70 1.74, O93 1.81, F96 1.76", "O93": "Si74 1.61, Si72 1.81", "F96": "Si72 1.76", "H97": "O98 1.02", "O98": "H99 0.97, H97 1.02, H100 1.06", "H99": "O98 0.97"}, "bader_charges_e": {"Si72": 3.25, "O93": -1.61, "F96": -0.86, "H97": 0.74, "O98": -1.3, "H99": 0.68}, "gap_eV": {"r²SCAN+rVV10": 5.17, "HSE06-D3(BJ)": 6.2}, "dipole_e_Å": 0.06, "other_bonds_since_the_reactants": "O50–Si71 formed"}, {"state": "intermediate 2", "is": "a minimum", "energy_eV": -1.08, "lengths_Å": {"Si72–F96": 1.69, "O98–H97": 1.06, "O93–H99": 3.12, "F96–H97": 2.47, "O98–H99": 0.98, "Si72–O93": 1.87}, "other_bonds_since_the_reactants": "O50–Si71 formed"}, {"state": "saddle 2", "is": "a saddle", "energy_eV": -1.02, "lengths_Å": {"Si72–F96": 1.63, "O98–H97": 1.08, "O93–H99": 3.17, "F96–H97": 2.53, "O98–H99": 0.98, "Si72–O93": 2.21}, "angles_deg": {"H97–F96–Si72": 173, "O93–Si72–F96": 78, "F96–H97–O98": 78, "H99–O98–H97": 97, "O98–H99–O93": 149, "Si72–O93–H99": 80}, "stiff_vibrations_per_cm": [1340, 1580, 1683, 2065, 2938, 3496, 3750], "bonded_neighbours_Å": {"Si72": "O91 1.63, O60 1.65, O70 1.71, O93 2.21, F96 1.63", "O93": "Si74 1.56, Si72 2.21", "F96": "Si72 1.63", "H97": "O98 1.08", "O98": "H99 0.98, H100 1.01, H97 1.08", "H99": "O98 0.98"}, "bader_charges_e": {"Si72": 3.23, "O93": -1.56, "F96": -0.87, "H97": 0.69, "O98": -1.35, "H99": 0.73}, "gap_eV": {"r²SCAN+rVV10": 5.05, "HSE06-D3(BJ)": 6.13}, "dipole_e_Å": -0.46, "other_bonds_since_the_reactants": "O50–Si71 formed"}, {"state": "intermediate 3", "is": "a minimum", "energy_eV": -1.76, "lengths_Å": {"Si72–F96": 1.62, "O98–H97": 1.08, "O93–H99": 3.2, "F96–H97": 2.5, "O98–H99": 0.99, "Si72–O93": 3.28}, "stiff_vibrations_per_cm": [1314, 1526, 1600, 1681, 2094, 3067, 3465], "bonded_neighbours_Å": {"Si72": "O91 1.56, O60 1.62, O70 1.65, F96 1.62", "O93": "Si74 1.54", "F96": "Si72 1.62", "H97": "O98 1.08", "O98": "H99 0.99, H100 1.00, H97 1.08", "H99": "O98 0.99"}, "bader_charges_e": {"Si72": 3.23, "O93": -1.52, "F96": -0.87, "H97": 0.69, "O98": -1.34, "H99": 0.73}, "gap_eV": {"r²SCAN+rVV10": 4.57, "HSE06-D3(BJ)": 5.63}, "dipole_e_Å": -0.77, "other_bonds_since_the_reactants": "O50–Si71 formed"}, {"state": "saddle 3", "is": "a saddle", "energy_eV": -1.62, "lengths_Å": {"Si72–F96": 1.62, "O98–H97": 1.0, "O93–H99": 2.36, "F96–H97": 2.31, "O98–H99": 0.99, "Si72–O93": 3.27}, "angles_deg": {"H97–F96–Si72": 153, "O93–Si72–F96": 70, "F96–H97–O98": 89, "H99–O98–H97": 102, "O98–H99–O93": 164, "Si72–O93–H99": 72}, "stiff_vibrations_per_cm": [1671, 1693, 1880, 2761, 3142, 3351], "bonded_neighbours_Å": {"Si72": "O91 1.57, O60 1.61, O70 1.64, F96 1.62", "O93": "Si74 1.55", "F96": "Si72 1.62", "H97": "O98 1.00", "O98": "H99 0.99, H97 1.00, H100 1.02", "H99": "O98 0.99"}, "bader_charges_e": {"Si72": 3.24, "O93": -1.52, "F96": -0.87, "H97": 0.74, "O98": -1.35, "H99": 0.72}, "gap_eV": {"r²SCAN+rVV10": 4.85, "HSE06-D3(BJ)": 5.89}, "dipole_e_Å": -0.55, "other_bonds_since_the_reactants": "O50–Si71 formed"}, {"state": "the path's end", "is": "a minimum", "energy_eV": -2.94, "lengths_Å": {"Si72–F96": 1.6, "O98–H97": 0.97, "O93–H99": 1.0, "F96–H97": 2.76, "O98–H99": 1.71, "Si72–O93": 3.4}, "stiff_vibrations_per_cm": [1648, 3137, 3547, 3673, 3743], "bonded_neighbours_Å": {"Si72": "F96 1.60, O91 1.60, O60 1.61, O70 1.63", "O93": "H99 1.00, Si74 1.61", "F96": "Si72 1.60", "H97": "O98 0.97", "O98": "H97 0.97, H100 0.97", "H99": "O93 1.00"}, "bader_charges_e": {"Si72": 3.25, "O93": -1.5, "F96": -0.86, "H97": 0.66, "O98": -1.28, "H99": 0.7}, "gap_eV": {"r²SCAN+rVV10": 5.99, "HSE06-D3(BJ)": 7.11}, "dipole_e_Å": -0.47}, {"state": "the surface after the step", "is": "a minimum", "lengths_Å": {"Si72–F96": 1.59, "O93–H99": 0.96, "Si72–O93": 3.43}, "stiff_vibrations_per_cm": [3654, 3826], "bonded_neighbours_Å": {"Si72": "F96 1.59, O91 1.60, O60 1.62, O70 1.62", "O93": "H99 0.96, Si74 1.63", "F96": "Si72 1.59", "H99": "O93 0.96"}, "bader_charges_e": {"Si72": 3.25, "O93": -1.44, "F96": -0.85, "H99": 0.66}, "gap_eV": {"r²SCAN+rVV10": 6.0, "HSE06-D3(BJ)": 7.11}, "band_edges_from_the_vacuum_eV": {"r²SCAN+rVV10": {"highest_filled": -7.67, "lowest_empty": -1.67}, "HSE06-D3(BJ)": {"highest_filled": -8.6, "lowest_empty": -1.49}}, "dipole_e_Å": -0.15}, {"state": "the leaving gas", "is": "a molecule of H₂O", "lengths_Å": {"O98–H97": 0.96}, "stiff_vibrations_per_cm": [1630, 3777, 3881], "bonded_neighbours_Å": {"H97": "O98 0.96", "O98": "H100 0.96, H97 0.96"}, "bader_charges_e": {"H97": 0.61, "O98": -1.22}, "homo_lumo_gap_eV": {"r²SCAN+rVV10": 7.2, "HSE06-D3(BJ)": 7.95}}]}, "structures": {"about": "Positions in Å of the reacting groups and the atoms that hold them, with the vacuum along +z. The minima and saddles are r²SCAN+rVV10's. The slab is periodic in its plane, so two bonded atoms may be printed a cell apart.", "the path's start": "O60 8.11 5.88 13.15; O70 9.79 6.28 15.19; Si72 8.31 5.69 14.77; Si74 7.58 2.64 14.74; O91 7.33 6.71 15.56; O93 7.86 4.16 15.31; F96 10.27 3.96 13.96; H97 10.70 3.40 14.67; O98 11.34 2.80 15.83; H99 10.55 2.55 16.33; H100 11.67 3.65 16.20", "saddle 1": "O60 8.01 5.85 13.10; O70 9.76 6.42 15.15; Si72 8.36 5.49 14.69; Si74 7.28 2.63 14.68; O91 7.40 6.52 15.57; O93 7.45 4.08 15.36; F96 9.52 4.26 14.19; H97 10.26 3.24 15.07; O98 10.90 3.07 15.84; H99 10.33 2.84 16.60; H100 11.39 4.00 15.97", "saddle 2": "O60 7.92 5.89 13.14; O70 9.70 6.75 14.90; Si72 8.39 5.67 14.71; Si74 7.12 2.62 14.70; O91 7.46 6.41 15.81; O93 7.15 4.00 15.44; F96 9.40 4.40 14.53; H97 10.85 2.32 14.53; O98 10.99 2.69 15.54; H99 10.03 2.71 15.78; H100 11.29 3.66 15.54", "saddle 3": "O60 7.99 5.97 13.03; O70 9.74 6.87 14.85; Si72 8.56 5.76 14.52; Si74 7.14 2.26 14.98; O91 7.52 5.65 15.68; O93 7.16 3.29 16.14; F96 9.43 4.41 14.32; H97 10.42 2.48 15.10; O98 10.46 2.89 16.01; H99 9.49 2.97 16.24; H100 10.85 3.83 15.93", "the path's end": "O60 8.13 5.98 13.02; O70 9.81 6.88 14.92; Si72 8.65 5.80 14.54; Si74 7.30 2.20 14.96; O91 7.48 5.89 15.62; O93 7.07 3.26 16.16; F96 9.37 4.38 14.55; H97 9.75 2.66 16.68; O98 9.50 3.38 17.28; H99 7.88 3.38 16.71; H100 10.05 4.13 16.98"}, "notes_on_the_results": {"doubts": ["F96–H97 parted between the path's start and intermediate 1, where no saddle was located, so the saddles given are those of other parts of the step.", "Another proposed path, which might be lower, came to nothing in DFT. It reacted in another way first."]}, "run_times": ["search for the lowest product with the learned potential PET-MAD and D3(BJ), 2 runs (97 to 100 atoms): 479 to 610 s each on 16 vCPUs (AMD EPYC).", "search for the step's paths with the learned potential PET-MAD and D3(BJ), 2 runs (100 atoms): 4,994 to 5,985 s each on 16 vCPUs (AMD EPYC, Intel Xeon).", "starts for a second search with the learned potential PET-MAD and D3(BJ), 2 runs (100 atoms): 334 to 414 s each on 8 vCPUs (AMD EPYC).", "searches for saddles and their ends with a learned potential, and not DFT, 2 runs (100 atoms): 51 to 283 s each on one shared H100.", "single points on a second search's paths with the learned potential PET-MAD and D3(BJ), 2 runs (100 atoms): 181 to 214 s each on 4 vCPUs (AMD EPYC).", "first guesses at the step's saddles with the learned potential PET-MAD and D3(BJ) (97 atoms): 300 s on 16 vCPUs (Intel Xeon).", "relaxations with a learned potential, and not DFT (97 atoms): 38 s on one shared H100.", "checks of the proposed structures with the learned potential PET-MAD and D3(BJ) (97 atoms): 22 s on 8 vCPUs (AMD EPYC).", "search for adsorbed complexes with the learned potential PET-MAD and D3(BJ), 2 runs (100 atoms): 866 to 867 s each on 16 vCPUs (AMD EPYC).", "single points of a molecule or a capped cluster in HSE06-D3(BJ), ωB97M-V, r²SCAN+rVV10, in a triple-zeta basis, in PySCF, 8 runs (27 to 32 atoms): 284 to 457 s each on 16 vCPUs (AMD EPYC, Intel Xeon).", "single points of a molecule or a capped cluster in HSE06-D3(BJ), ωB97M-V, r²SCAN+rVV10, in a triple-zeta basis, in PySCF, 3 runs (2 to 3 atoms): 7 to 12 s each on 8 vCPUs (AMD EPYC)."]}